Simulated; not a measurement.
{"film": "amorphous In–Ga–Zn oxide (In:Ga:Zn = 4:1:1)", "defect": "an oxygen vacancy", "method": "Plane-wave PAW DFT in VASP 6.6.1, with the potentials In_d, Ga_d_GW, Zn, O and H, at 450 eV, in a periodic amorphous cell of about 72 metal atoms, made self-consistent at the one k-point (¼, ¼, ¼). Each run begins with a rough one in PBEsol, which in a charged cell gives a BRMIX warning, as it starts from neutral atoms. Every run is a single point at a structure that r²SCAN relaxed in our DFT code, in a cell that a learned potential had quenched. A defect's structure is a minimum from a search about one site. It needn't be the lowest there, nor its charge the stable one. The cell has one defect for about 100 O, and a uniform background cancels any charge. Its O are matched to the perfect film's by the least movement, which also names any vacant site, and a distance from the defect is from the nearest of that site and its H. The O K edge is the absorption of X-rays by one O's 1s electron, in the dipole approximation, as the mean of three polarisations. The cell is made self-consistent, without spin, with a whole 1s electron or half of one taken from that O and from the cell, in the meta-GGA r²SCAN or LAK. With that density held, the empty levels are found at four special k-points. A line's energy is its level, plus the cost in total energy of the whole hole in the same functional, plus one constant for each method, which puts crystalline ZnO's highest peak at 537.6 eV, the median of seven published spectra, which span 1.1 eV. Lines are Gaussians, 1 eV wide at half height, and there are no vibrations or excitations of a second electron. Everything is for 528 to 548 eV. The edge is where the cross-section first reaches 0.25 Mb, the mean energy is weighted by it, and a peak is a maximum that stands out by 3% of the highest. An initial-state shift is the depth of r²SCAN's 1s level with no hole, less the mean in the perfect cell. For that, the levels of the half of the atoms that lie furthest from the defect are aligned with the perfect cell's. The O is the hydroxyl's, or at a vacancy the one within 4 Å whose level the vacancy changes most, up or down. It's compared with the O at the same site of the perfect film. A film's spectrum would be the mean over all its O. In, Ga and Zn count as bonded to O within 2.65, 2.35 and 2.5 Å, and to H within 2.45, 2.2 and 2.25, and H to O within 1.3.", "film's_making": "The film is modelled by 7 cubic, periodic and stoichiometric cells of 174 atoms, with no surface and no hydrogen of their own. A learned potential cooled each from a melt, at 10 K/ps from 1,900 to 700 K, at no pressure. 1 more of this film's cells was dropped for beginning to crystallise. r²SCAN relaxed the cells to zero pressure, though a cube keeps a shear stress of about 1 GPa, and aged them: it put a vacancy (neutral, and +2) or a proton at each O, or a hydride beside each metal atom, relaxed, undid that and relaxed again, and kept any form that was over 0.04 eV lower with no O–O or metal–metal bond. A wider search can still find lower ones. A sputtered or ALD film isn't made so, and its structure may differ.", "known_errors": "At three sites in r²SCAN with a whole hole, a 3×3×3 mesh in place of the four k-points changed the cross-section by 1% on average, and moved the edge and peaks by at most 0.1 eV, though a faint peak can come or go. No larger cell was tried, and no second code has repeated a spectrum.", "lab_check": "Six measured peaks of crystalline β-Ga₂O₃, In₂O₃ and Mg(OH)₂ were compared with our nearest ones. On the scale that we had fixed beforehand, from the highest peaks of ZnO and MgO, r²SCAN's with a whole hole were 1.0 eV off on average, or 30% of the peaks' spacing, which misses our bar of 15%. That matched different peaks of MgO, so after seeing the spectra we set the scale here on ZnO alone. On it the miss is 0.5 eV (15%) with a whole hole in either functional, which is no fresh test. Half a hole does as well on the oxides, but gives no separate first peak in the hydroxide. The heights weren't checked, and we found no measured spectrum of a film like these or of a defect.", "series": "O K edges: oxygen vacancies in amorphous In–Ga–Zn oxide (In:Ga:Zn = 4:1:1)", "cell": {"name": "cell 2, site 167", "atoms_with_no_defect": "In48 Ga12 Zn12 O102", "side_Å": 13.23, "film's_density_g/cm³": 6.37}, "charge": "0", "metals_about_the_vacant_site_in_the_perfect_film": "In2Ga", "atoms_within_4_Å_of_the_defect_or_described_below,_by_their_numbers_in_this_cell,_xyz_in_Å": "the vacant site: 0.00 0.00 0.00; In 5: -0.90 -1.08 -0.82; In 29: 1.20 0.99 -0.96; O 134: -2.35 -0.01 0.50; O 125: 0.69 -2.50 0.32; O 88: -0.81 2.65 0.35; Ga 56: -1.96 1.63 1.26; O 105: 2.76 0.43 0.69; In 21: 2.50 -1.62 1.15; O 89: 0.89 1.88 2.49; O 155: 0.10 2.21 -2.50; O 152: -2.43 -0.20 -2.34; O 94: 2.51 0.00 -2.39; O 117: 1.90 2.89 -0.50; O 127: 1.63 -1.01 2.95; O 116: -0.16 -2.64 -2.38; O 145: -1.85 1.21 3.00; O 78: -2.58 -2.65 -0.95; In 4: 0.89 3.59 1.30; In 42: 2.61 0.88 2.87; In 33: 1.72 -3.23 -1.56", "about_this_form": ["In r²SCAN this form's highest filled level lies 0.3 to 0.7 eV under the conduction edge. ", "The film doesn't go back once this defect is undone, so its changes include a lasting rearrangement."], "O": "atom 125", "is": "the most changed O within 4 Å", "neighbours_(and_how_many_O_each_metal_has)": "In at 2.09 Å (5 O), In at 2.18 Å (5 O), In at 2.27 Å (5 O), In at 2.41 Å (5 O)", "from_the_defect_Å": 2.61, "in_the_perfect_film": "In at 2.04 Å (5 O), In at 2.08 Å (5 O), In at 2.11 Å (5 O)", "moved_from_there_Å": 0.37, "initial-state_shift_in_r²SCAN_eV": 0.47, "of_which_the_change_from_the_perfect_film_eV": 0.6, "absorption_in_the_perfect_film": {"cross-section_in_Mb_at_every_0.5_eV_from_528_eV": {"r²SCAN, whole hole": "0.00 0.00 0.00 0.00 0.01 0.03 0.09 0.23 0.49 0.74 0.83 0.84 0.73 0.69 0.74 0.79 0.81 0.85 0.86 0.77 0.60 0.49 0.44 0.43 0.44 0.44 0.45 0.44 0.38 0.34 0.34 0.35 0.40 0.43 0.40 0.35 0.33 0.34 0.37 0.41 0.42", "r²SCAN, half a hole": "0.00 0.00 0.00 0.01 0.03 0.07 0.14 0.29 0.49 0.65 0.80 0.81 0.70 0.73 0.87 0.94 0.94 1.03 1.09 0.94 0.76 0.66 0.59 0.56 0.54 0.57 0.59 0.52 0.44 0.41 0.41 0.45 0.49 0.48 0.41 0.37 0.37 0.40 0.43 0.44 0.44", "LAK, whole hole": "0.00 0.00 0.00 0.00 0.01 0.03 0.09 0.24 0.50 0.72 0.81 0.84 0.76 0.71 0.73 0.75 0.78 0.81 0.82 0.73 0.58 0.47 0.41 0.40 0.42 0.42 0.43 0.43 0.38 0.34 0.34 0.36 0.40 0.43 0.40 0.35 0.32 0.33 0.36 0.40 0.41"}, "peaks_in_eV_(and_Mb)": {"r²SCAN, whole hole": "533.3 (0.85), 536.8 (0.86), 541.2 (0.45), 544.5 (0.43)", "r²SCAN, half a hole": "533.2 (0.83), 536.9 (1.10), 540.8 (0.59), 544.1 (0.50)", "LAK, whole hole": "533.4 (0.84), 536.8 (0.82), 541.3 (0.43), 544.5 (0.43)"}, "edge_eV": {"r²SCAN, whole hole": 531.55, "r²SCAN, half a hole": 531.4, "LAK, whole hole": 531.52}, "mean_energy_eV": {"r²SCAN, whole hole": 538.42, "r²SCAN, half a hole": 538.55, "LAK, whole hole": 538.4}}, "absorption_with_the_defect": {"cross-section_in_Mb_at_every_0.5_eV_from_528_eV": {"r²SCAN, whole hole": "0.00 0.00 0.00 0.00 0.01 0.06 0.15 0.28 0.52 0.82 1.03 1.09 0.93 0.79 0.85 0.86 0.82 0.76 0.70 0.60 0.50 0.43 0.39 0.35 0.32 0.34 0.36 0.35 0.33 0.29 0.26 0.26 0.29 0.36 0.42 0.45 0.41 0.41 0.45 0.48 0.49", "r²SCAN, half a hole": "0.00 0.00 0.00 0.01 0.05 0.11 0.18 0.33 0.55 0.80 1.06 1.10 0.96 1.00 1.10 1.14 1.04 0.93 0.87 0.80 0.69 0.59 0.51 0.44 0.44 0.46 0.45 0.42 0.36 0.31 0.29 0.31 0.36 0.43 0.47 0.44 0.42 0.45 0.49 0.53 0.54", "LAK, whole hole": "0.00 0.00 0.00 0.00 0.01 0.07 0.17 0.30 0.54 0.82 1.02 1.07 0.91 0.79 0.84 0.83 0.79 0.73 0.65 0.56 0.46 0.40 0.37 0.33 0.31 0.33 0.35 0.34 0.33 0.30 0.27 0.26 0.30 0.36 0.43 0.45 0.41 0.40 0.43 0.45 0.47"}, "peaks_in_eV_(and_Mb)": {"r²SCAN, whole hole": "533.4 (1.10), 535.3 (0.87), 541.0 (0.36), 545.4 (0.45)", "r²SCAN, half a hole": "533.3 (1.12), 535.4 (1.14), 545.0 (0.47)", "LAK, whole hole": "533.4 (1.08), 535.1 (0.85), 541.1 (0.35), 545.3 (0.45)"}, "edge_eV": {"r²SCAN, whole hole": 531.42, "r²SCAN, half a hole": 531.28, "LAK, whole hole": 531.35}, "mean_energy_eV": {"r²SCAN, whole hole": 538.14, "r²SCAN, half a hole": 538.13, "LAK, whole hole": 538.11}}, "change_from_the_perfect_film_eV": {"edge": {"r²SCAN, whole hole": -0.13, "r²SCAN, half a hole": -0.12, "LAK, whole hole": -0.17}, "mean energy": {"r²SCAN, whole hole": -0.28, "r²SCAN, half a hole": -0.42, "LAK, whole hole": -0.29}}, "run_times": ["r²SCAN ground state, with core levels and field gradients, in VASP, 2 runs (173 to 174 atoms): 590 to 924 s each on 16 vCPUs (AMD EPYC).", "r²SCAN single point with a core hole, and its absorption at that density, in VASP, 2 runs (173 to 174 atoms): 2,395 to 2,678 s each on 16 vCPUs (AMD EPYC, Intel Xeon).", "r²SCAN single point with half a core hole, and its absorption at that density, in VASP, 2 runs (173 to 174 atoms): 1,866 to 2,093 s each on 16 vCPUs (AMD EPYC, Intel Xeon).", "LAK single point with a core hole, and its absorption at that density, in VASP, 2 runs (173 to 174 atoms): 2,315 to 2,600 s each on 16 vCPUs (AMD EPYC).", "LAK ground state, with core levels and field gradients, in VASP, 2 runs (173 to 174 atoms): 655 to 1,114 s each on 16 vCPUs (AMD EPYC, Intel Xeon)."]}